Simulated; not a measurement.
{"material": "amorphous Si₇₀Al₃₀ oxynitride with 35% N", "nominal_atomic_percent": {"Al": 11.65, "N": 21.4, "O": 39.75, "Si": 27.19}, "how_its_cells_were_made": "The learned potential PET-MAD-S 1.6 cooled 6 melts of about 103 atoms (starting temperature 3600 to 4200 K) at 80 to 93 K/ps, with its pressure corrected to DFT's, to 45% of their starting temperature, and then to 300 K in a few ps. VASP, in r²SCAN+rVV10 without spin, then relaxed each glass's atoms and volume at 0 K. Springs kept the hot anions from pairing. So fast a quench leaves more disorder than a real glass has, and the composition may really crystallise or unmix.", "cell": "Number 3 of 6. One cell's values scatter about the glass's.", "atoms_in_the_cell": {"Al": 12, "N": 22, "O": 41, "Si": 28}, "structure": {"method": "A learned potential's quench, last relaxed in r²SCAN+rVV10 by our DFT code.", "cubic_cell_side_angstrom": 10.64, "positions_angstrom": {"Al": [[8.75, 7.94, 10.36], [4.62, 5.12, 9.0], [7.83, 6.22, 8.69], [2.85, 9.61, 3.41], [7.0, 1.87, 9.0], [1.58, 3.44, 8.25], [1.46, 1.82, 3.7], [9.71, 2.74, 5.42], [10.19, 8.61, 7.67], [3.49, 5.68, 1.54], [0.13, 2.35, 0.32], [4.19, 3.49, 5.24]], "N": [[7.91, 9.44, 0.22], [10.2, 10.33, 6.95], [10.23, 0.51, 0.64], [1.32, 0.03, 2.97], [5.1, 10.09, 6.45], [9.64, 4.32, 4.44], [5.89, 8.55, 8.69], [3.6, 6.47, 8.38], [3.91, 6.49, 3.21], [1.34, 4.95, 7.28], [7.03, 0.13, 8.58], [9.7, 9.25, 4.39], [7.25, 1.55, 0.58], [3.33, 3.56, 9.07], [7.66, 9.25, 6.14], [9.37, 5.3, 8.44], [1.82, 8.21, 3.93], [3.51, 3.85, 1.5], [5.88, 8.63, 4.09], [6.29, 5.4, 8.3], [0.83, 7.38, 7.7], [5.26, 10.27, 0.3]], "O": [[4.04, 8.9, 2.2], [4.75, 4.8, 6.19], [5.17, 3.69, 3.8], [3.91, 10.59, 4.22], [8.2, 3.01, 9.32], [1.32, 1.77, 7.82], [3.81, 0.81, 8.41], [8.74, 1.17, 5.01], [6.17, 7.01, 1.92], [0.7, 3.15, 2.85], [8.28, 0.14, 2.57], [0.61, 1.72, 5.29], [2.26, 10.53, 6.31], [6.36, 0.7, 4.36], [3.24, 9.01, 8.1], [10.27, 7.24, 0.04], [2.32, 9.99, 0.57], [4.86, 1.55, 2.26], [3.64, 2.48, 6.52], [3.96, 8.05, 10.42], [0.32, 8.67, 1.89], [9.42, 3.18, 1.08], [6.25, 7.03, 6.2], [3.05, 2.55, 3.94], [2.02, 6.51, 1.05], [4.93, 5.63, 0.17], [10.46, 5.87, 2.32], [8.76, 7.93, 8.56], [7.56, 6.57, 10.47], [9.54, 2.92, 7.1], [2.9, 6.78, 5.84], [9.67, 6.4, 6.11], [1.63, 5.35, 4.03], [7.99, 6.83, 4.31], [7.45, 4.78, 5.87], [0.17, 3.31, 9.42], [1.9, 2.11, 0.34], [7.68, 2.62, 3.0], [4.72, 2.16, 10.51], [7.0, 4.41, 1.23], [5.76, 2.63, 8.09]], "Si": [[0.92, 0.75, 6.68], [7.08, 7.91, 5.12], [4.19, 2.34, 8.02], [7.89, 3.05, 1.42], [6.52, 9.7, 9.85], [3.58, 10.33, 7.24], [5.08, 7.67, 2.93], [5.33, 10.16, 4.77], [9.42, 3.64, 8.53], [9.11, 10.12, 5.64], [3.84, 9.38, 0.62], [10.57, 5.93, 7.43], [3.27, 2.93, 0.08], [0.52, 6.94, 1.31], [6.14, 5.44, 6.63], [0.87, 10.27, 1.32], [5.55, 1.19, 0.85], [6.47, 9.66, 7.4], [2.27, 6.45, 7.32], [8.68, 5.56, 5.12], [2.54, 6.69, 4.27], [0.29, 4.65, 3.37], [0.43, 9.1, 3.61], [4.24, 7.95, 8.81], [6.44, 5.87, 0.79], [7.72, 1.17, 3.68], [4.18, 2.97, 2.78], [8.51, 0.2, 0.96]]}}, "density": {"method": "The volume that VASP's r²SCAN+rVV10 gave after the learned potential's quench.", "known_error": "It was 4% from the measured density (root mean square) in 45 oxide glasses and dense films.", "g_per_cm3": 2.86}, "thermal_conductivity": {"method": "Calculated by the harmonic theory of Allen and Feldman, in r²SCAN+rVV10 without spin, by our plane-wave PAW DFT code. That relaxed the cell's atoms again at its volume, to 0.003 eV/Å, and found its force constants by perturbation theory, at 500 eV and Γ. They were interpolated to 4×4×4 wavevectors, with the long-ranged forces of the Born charges. A mode's diffusivity sums its couplings to the others by the heat flux, and we gave that sum's delta function a Gaussian's standard deviation of 1.6 meV, which is four spacings of the lower half of the modes. The modes have Bose–Einstein statistics, and the structure is frozen at every temperature. Anharmonicity, the long free paths of sound waves, any electrons' heat and a film's interfaces are left out.", "known_error": "It usually reads low, and it failed its check on films. For about 55 bulk oxide glasses at room temperature, it gave a median 0.8 of the measured value, and 0.65 to 1.1 for eight in ten. About a quarter of those were measured as diffusivities, which we multiplied by our own heat capacities. For 19 oxide and nitride films the median was 0.8 too, but that range was 0.5 to 1.6, and it predicted the changes between one laboratory's films no better than assuming none. In–Zn and In–Ga–Zn oxides read 0.45 to 0.75, and no oxide of Hf or Zr could be checked. Other temperatures are nearly unchecked, and the cold values can be much lower still, as Si₃N₄'s was at 100 K.", "at_300_k_w_per_m_k": 1.15, "along_x_y_and_z_at_300_k_w_per_m_k": [1.25, 1.12, 1.08], "by_temperature_w_per_m_k": {"100 K": 0.471, "150 K": 0.722, "200 K": 0.908, "250 K": 1.05, "300 K": 1.15, "400 K": 1.29, "500 K": 1.38, "600 K": 1.43}}, "dielectric_response": {"method": "Perturbation theory in r²SCAN+rVV10 by our DFT code, on a shifted 2×2×2 mesh, with the ions' part from the harmonic modes at Γ. One soft mode can dominate that part in a cell.", "known_error": "These weren't themselves checked against measurements. In 356 oxide cells both constants were a median 2% above those of a method in VASP, whose static constant erred by about 25% against measured oxides. That one was 1.6 to 1.8 times too high for five of nine films with much La or Zr, and only 0.4 to 0.6 of the four highest measured constants, those of Nb₂O₅, SrTa₂O₆, LaLuO₃ and a bismuth borate.", "electronic_dielectric_constant": 3.04, "static_dielectric_constant": 6.65, "mean_born_charges_e": {"Al": 2.78, "N": -2.17, "O": -1.84, "Si": 3.2}}, "run_times": ["r²SCAN+rVV10 relaxation, perturbation theory with a field and Allen–Feldman sums in our DFT code (103 atoms): 396 s on 16 vCPUs (AMD EPYC)."]}